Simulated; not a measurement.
{"formula": "Zn4SeS3", "space_group": "P-43m", "property": "a dopant's or impurity's charge states, levels and formation energy", "of": {"defect": "Te on Se's site"}, "series": ["Guests on Se's site in Zn4SeS3 (P-43m)", "Te on Se's site in different crystals"], "results": {"r²SCAN": {"method": {"name": "r²SCAN supercell at one k-point, searched from several starting structures in PBEsol, corrected for its size, and set against HSE06's band edges, with the energies of the states that are stable or nearly so from a larger supercell of 96 atoms", "program": "VASP 6.6.1 for the supercells and the alignment of the band edges, and our DFT code for the host's permittivities, gap in HSE06 and competing phases, with our own scripts for the search, the relaxations and the size correction", "known_error": "As it's run here, against 16 measured levels of s and p elements on a site (12 in Si or Ge), this method was 0.09 eV off on average, or 7% of the gap (34% at worst), where guessing mid-gap is 31% off. That passed our mark. It gave no value for 2 more. The tests of the method as it's run here weren't blind: the calculation, and our rules for which values count, were refined after results on those cases had been seen, though nothing was fitted to them. Formation energies were checked only for 8 interstitial 3d metals in Si, and were 0.43 eV (16%) from measured ones on average, and mostly too low.", "formation_energies": "They are VASP's, all raised by 0.01 eV, which is our DFT code's difference from it on single points at a charge of 0, each with its own elements. That is because VASP's PAW files here are lighter."}, "values": {"host_band_gap_in_HSE06_eV": 3.03, "stable_charges": [0], "transition_levels": [], "formation_energy_with_fermi_level_at_valence_band_top_eV": {"+1": 0.81, "0": 0.4, "-1": 4.39}, "formation_energy_with_fermi_level_in_mid_gap_eV": 0.4, "growth_for_these_energies": {"favours_the_defect": "most", "chemical_potentials_from_elements_at_0_K_eV": {"Te": 0.0, "Se": -0.56}, "in_equilibrium_with": ["the phases into which the crystal would decompose, in its place", "solid ZnTe from the Materials Project", "solid ZnSe from the Materials Project"]}}, "bader_charges": {"method": "Bader's partition of r²SCAN's density in our DFT code, on VASP's structures and spins, in units of e. They are usually much smaller than formal charges.", "by_the_cell's_charge": {"0": {"guest": -0.61, "atom_that_it_replaces": -0.84, "nearest_neighbours": [{"element": "Zn", "count": 4, "mean_charge": 0.87, "in_the_perfect_crystal": 0.93}]}}}, "second_code": {"method": "Our DFT code repeated the stable states in r²SCAN as single points on VASP's structures and spins, with its own PAW files and its own energies of the elements. It then searched each for a lower electronic state, with the spin free and the atoms held. The structures, the band edges, any change in a larger supercell and any hydrogen-like estimate are taken from the first calculation, so those aren't checked.", "formation_energy_from_the_elements_in_mid_gap": {"VASP_eV": 0.96, "dft_eV": 0.96, "difference_as_percent": 0.5}, "search_by_charge": {"0": "It found no state more than 0.05 eV lower."}}}, "HSE06": {"method": {"name": "HSE06 supercell at one k-point, with the atoms relaxed from where r²SCAN left them after a search in PBEsol, and corrected for its size, with r²SCAN's changes of energy in a larger supercell of 96 atoms", "program": "Our DFT code, after the semilocal runs in VASP 6.6.1, with our own scripts for the search, the relaxations and the size correction", "known_error": "As it's run here, against 18 measured levels of s and p elements on a site (13 in Si or Ge), this method was 0.08 eV off on average, or 9% of the gap (36% at worst), and mostly too high, where guessing mid-gap is 32% off. That passed our mark. The tests of the method as it's run here weren't blind: the calculation, and our rules for which values count, were refined after results on those cases had been seen, though nothing was fitted to them."}, "values": {"host_band_gap_eV": 3.03, "stable_charges": [0], "transition_levels": []}}, "DD-RSH-CAM": {"method": {"name": "DD-RSH-CAM supercell at one k-point, with the atoms relaxed from where r²SCAN left them after a search in PBEsol, and corrected for its size, with r²SCAN's changes of energy in a larger supercell of 96 atoms", "program": "Our DFT code, after the semilocal runs in VASP 6.6.1, with our own scripts for the search, the relaxations and the size correction", "known_error": "As it's run here, against 16 measured levels of s and p elements on a site (13 in Si or Ge), this method was 0.10 eV off on average, or 10% of the gap (42% at worst), and mostly too high, where guessing mid-gap is 31% off. That passed our mark. It gave no value for 2 more. The tests of the method as it's run here weren't blind: the calculation, and our rules for which values count, were refined after results on those cases had been seen, though nothing was fitted to them."}, "values": {"host_band_gap_eV": 3.71, "stable_charges": [2, 0], "further_charges_may_be_stable": true, "transition_levels": [{"charges": "+2/0", "above_valence_band_eV": 0.15, "below_conduction_band_eV": 3.55}]}}}, "formation_energy_from_the_elements_in_mid_gap": {"about": "The guest comes from its element at 0 K, and any atom that it replaces returns to its own, so no compound limits their chemical potentials. The Fermi level is in the middle of HSE06's gap, and each method has its own lowest charge there. The elements have r²SCAN's structures and magnetic orders in each method, but for weak moments and moves worth under 0.05 eV, and any change that r²SCAN found in a larger supercell is added in each. Unless it's noted otherwise, the r²SCAN and rev-vdW-DF2 values are VASP's, shifted by our DFT code's difference from it on single points in r²SCAN. The HSE06 value comes from the same code and supercells as its levels, with no dispersion forces. The rev-vdW-DF2 value comes from single points in VASP on r²SCAN's structures and spins, at each charge within 0.5 eV of the lowest in r²SCAN. HSE06's and rev-vdW-DF2's formation energies haven't been checked against measurements.", "r²SCAN": {"program": "VASP, shifted towards our DFT code", "charge": 0, "energy_eV": 0.96}, "HSE06": {"program": "our DFT code", "charge": 0, "energy_eV": 0.99, "by_charge_with_fermi_level_at_valence_band_top_eV": {"0": 0.99}}, "rev-vdW-DF2": {"program": "VASP, shifted towards our DFT code", "charge": 0, "energy_eV": 0.95}, "agreement": {"on_the_sign": "they agree", "spread_eV": 0.04, "spread_as_percent_of_the_mean_size": 4}}, "explaining_quantities": {"about": "These are for the first supercell, and the charges that came out stable, except those whose energy is only an estimate. Each functional relaxes from the last one's structure, and stops once it's predicted to gain under 8 meV more (16 in r²SCAN, after its first step), so distances may be a few hundredths of an Å off its own minimum, or still the last one's. One k-point can split bonds that should be equal, by as much as 6% for a soft centre in a narrow gap, and so a splitting of that size doesn't show a real distortion. A guest's move off its site may be false too. Orbitals are Kohn–Sham ones at the supercell's one k-point, which misses the band edges, and count from that functional's own valence-band top with no correction for the cell's charge, so they aren't transition levels. The nearest atoms needn't all be bonded.", "host_band_edges_on_r²SCAN's_structure_with_the_mean_potentials_aligned": {"r²SCAN": {"valence_band_top_eV": 0.0, "conduction_band_bottom_eV": 2.4}, "HSE06": {"valence_band_top_eV": -0.42, "conduction_band_bottom_eV": 2.62}}, "host_static_permittivity_in_r²SCAN_principal_values": [8.8, 8.8, 8.8], "r²SCAN": {"moments_and_shares": "within VASP's atomic spheres", "nearest_atoms_of_the_replaced_atom_Å": {"Zn": [2.42, 2.42, 2.42, 2.42]}, "by_charge": {"0": {"no_atom_moved_in_this_functional": true, "nearest_atoms_Å": {"Zn": [2.55, 2.56, 2.56, 2.56]}, "guest_off_its_site_Å": 0.0, "largest_move_of_a_host_atom_Å": 0.13, "the_cell's_moment_μB": 0, "highest_filled_orbital": {"eV": -0.3, "percent_on_the_guest": 23}, "lowest_empty_orbital": {"eV": 3.69, "percent_on_the_guest": 0}}}}, "HSE06": {"moments_and_shares": "Hirshfeld's and Voronoi's, in our DFT code", "nearest_atoms_of_the_replaced_atom_Å": {"Zn": [2.42, 2.42, 2.42, 2.42]}, "by_charge": {"0": {"no_atom_moved_in_this_functional": true, "nearest_atoms_Å": {"Zn": [2.55, 2.56, 2.56, 2.56]}, "guest_off_its_site_Å": 0.0, "largest_move_of_a_host_atom_Å": 0.13, "the_cell's_moment_μB": 0, "highest_filled_orbital": {"eV": -0.28, "percent_on_the_guest": 26}, "lowest_empty_orbital": {"eV": 4.35, "percent_on_the_guest": 0}}}}, "DD-RSH-CAM": {"moments_and_shares": "Hirshfeld's and Voronoi's, in our DFT code", "nearest_atoms_of_the_replaced_atom_Å": {"Zn": [2.42, 2.42, 2.42, 2.42]}, "by_charge": {"+2": {"nearest_atoms_Å": {"S": [2.48], "Zn": [2.64, 2.65, 2.68]}, "guest_off_its_site_Å": 0.62, "largest_move_of_a_host_atom_Å": 0.82, "the_cell's_moment_μB": 0, "highest_filled_orbital": {"eV": -0.35, "percent_on_the_guest": 27}, "lowest_empty_orbital": {"eV": 2.77, "percent_on_the_guest": 35}}, "0": {"no_atom_moved_in_this_functional": true, "nearest_atoms_Å": {"Zn": [2.55, 2.56, 2.56, 2.56]}, "guest_off_its_site_Å": 0.0, "largest_move_of_a_host_atom_Å": 0.13, "the_cell's_moment_μB": 0, "highest_filled_orbital": {"eV": -0.21, "percent_on_the_guest": 29}, "lowest_empty_orbital": {"eV": 4.98, "percent_on_the_guest": 0}}}}}, "structure": {"host": {"relaxed_in": "r²SCAN", "relaxed_by": "our DFT code", "cell": {"a": 5.459}, "sites": [["Zn", "4e", 0.2564, 0.2564, 0.2564], ["Se", "1a", 0, 0, 0], ["S", "3c", 0, 0.5, 0.5]], "starting_structure": "an ordered model of a disordered alloy, made by putting other elements into a structure from the Materials Project or the Crystallography Open Database and relaxing it with the learned potential PET-OMat"}, "defect_in_r²SCAN": {"supercell_vectors_Å": [[-5.459, -5.459, 5.459], [-5.459, 5.459, 5.459], [-5.459, 0.0, -10.918]], "the_16_nearest_atoms_from_the_guest_by_charge_Å": {"0": [["Zn", 1.47, -1.48, -1.47], ["Zn", -1.47, -1.48, 1.47], ["Zn", -1.47, 1.48, -1.48], ["Zn", 1.47, 1.48, 1.48], ["S", 2.75, -0.01, -2.74], ["S", -2.75, -0.01, 2.75], ["S", -2.75, 0.0, -2.76], ["S", 2.75, 0.0, 2.76], ["S", -2.76, 2.76, 0.0], ["S", 0.0, 2.76, -2.76], ["S", 2.76, 2.76, 0.01], ["S", 0.0, -2.76, -2.76], ["S", 0.0, 2.76, 2.76], ["S", -2.76, -2.76, 0.0], ["S", 2.76, -2.76, 0.0], ["S", 0.0, -2.76, 2.76]]}}}, "notes": {"on all the methods": ["Charges from +4 to −2 were calculated, in a supercell of 48 atoms whose images lie 9.5 Å apart. There, at one mean-value k-point, away from Γ, VASP relaxed 54 defect structures with PBEsol, and then, with r²SCAN, the best at each charge that the defect held. A relaxation stops, often at its first step in the second functional, once it is predicted to gain under 4 meV more in the first or 8 meV in the second (16 after its first step), and that gain is counted. One that runs out of steps may have up to 50 meV left. The size correction (after Kumagai and Oba) uses a static permittivity of 8.8. Of the structures in PBEsol, 20 began from random distortions, at charges of +2, +1 and 0. Where PBEsol left other forms near the best there, the lowest few were relaxed in r²SCAN too. Last, six in PBEsol began from the best structure of a nearby charge. That stage found no clearly lower state that is counted.", "An electron that might trap itself beside it wasn't sought.", "Only the nearest neighbours are listed, so longer bonds may be left out.", "Every value leaves out spin–orbit coupling, which in r²SCAN narrows the host's gap by 0.05 eV (2%).", "The host was relaxed with its symmetry kept. On a coarser k-mesh that both codes took, VASP's gap with the supercell's PAW files differs from our DFT code's in HSE06 by −0.020 eV (−0.7%), and in DD-RSH-CAM by −0.018 eV (−0.5%).", "DD-RSH-CAM's share of exact exchange comes from the electronic permittivity in r²SCAN, and wasn't made self-consistent. Fitted to the screening in the random-phase approximation on r²SCAN's bands, its inverse range is 1.28 Å⁻¹.", "The search can still miss a lower structure. In 91 settled defects of a random sample, twelve further random starting structures at each charge that they held lowered the least energy at some Fermi level by over 0.1 eV in 11, in r²SCAN's first supercell. The median of those falls was 0.4 eV (17% of the gap), and the largest 1.9 eV. Counting unstable charges too, 27 of 424 states fell by over 0.1 eV. This record's values include no such further random structures.", "To scale any error here, 0.1 eV is 3.3% of this crystal's gap in HSE06. The tests and other runs of ours that the methods' notes cite mostly used earlier builds of the programs."], "on r²SCAN": ["Aligned by the mean electrostatic potential, HSE06's valence-band top lies 0.42 eV below r²SCAN's, and its conduction-band bottom 0.22 eV above r²SCAN's, whose gap is 2.40 eV with the supercell's settings. Unless it is said below, a deep level stays put while those edges move, so its depth changes by that edge's shift.", "With r²SCAN, VASP also relaxed the states that are stable or nearly so in a larger supercell, of 96 atoms whose images lie 13.4 Å apart, and corrected them likewise. That changed their energies by −0.01 eV at 0. The results include those changes, while the structures are the first cell's. Any other charge takes the change of the nearest one that was repeated. Counting from the valence-band top, the first cell alone gave no level in the gap.", "The defect is neutral at every Fermi level, with no level in the gap. No positive state was found to be stable in the gap (though the crossing (+1/0) lies only 0.41 eV inside the valence band).", "At a charge of 0, it has 4 Zn at 2.56 Å, where Se had 4 Zn at 2.42 Å.", "At a charge of +2 it or the atoms near it can rearrange, but the best such structure that was found misses being stable by 0.45 eV where it comes nearest: it has 1 S at 2.52 Å and 3 Zn at 2.62 to 2.67 Å, where Se had 4 Zn at 2.42 Å (of which 1 Zn is now 3.35 Å away), and lies 0.6 Å off the site, and one S atom has moved 0.8 Å towards the defect's site.", "These energies put the crystal 8 meV per atom above its competing phases of other formulas, which is within the functional's error, so it is taken as level with them, which narrows the chemical potentials' range or fixes them.", "These numbers aren't settled, and are only for information. With the Fermi level at the valence-band top, the formation energy came out at 3.45 eV at a charge of +4.", "With the Fermi level at the valence-band top, the formation energy is 1.86 eV at a charge of +3 and 7.47 eV at −2. By these runs those charges are never stable, and in a larger cell the defect may not keep them.", "At a charge of +1, where it isn't stable, the last carriers may be the band's own, which only so small a cell holds near the defect. HSE06 often makes so wide a gap too narrow, by a few tenths of an eV or, in the widest, by over 2 eV, so levels may lie further from one edge or both than is given, and one just inside the true gap may be missed. The edges' error also passes into the formation energies of charged states, and of those with a shallow or localised carrier.", "The chemical potentials rest on energies at 0 K in r²SCAN, by our DFT code, of the elements, the host and any competing phases, each relaxed within its symmetry and searched for lower magnetic states in small cells. Those phases were picked from lists of known and predicted crystals by earlier calculations and learned potentials' estimates, so one may have been missed. Unmeasured cells that seem to be only the host with a little of the guest weren't counted.", "The formation energy depends only on the difference between the two chemical potentials, and other pairs may give the same."], "on HSE06": ["Our DFT code then relaxed the perfect cell and eight of the defect's structures in HSE06, on the same lattice. The perfect cell's atoms hardly moved. The valence-band top and the gap of 3.03 eV are HSE06's by our DFT code for the crystal's own cell, whose atoms were relaxed likewise, but on a k-mesh and with its symmetry kept. That hardly changed the gap.", "At each structure's end our DFT code searched for a lower electronic state, with the net spin free. The atoms were held in that search, so it can miss a state that is lower only once they have moved. For the states that count it found none more than 0.03 eV lower.", "With r²SCAN, VASP also relaxed the states that are stable or nearly so in a larger supercell, of 96 atoms whose images lie 13.4 Å apart, and corrected them likewise. That changed their energies by −0.01 eV at 0. HSE06 wasn't run in that cell, and its energies at those charges are given the same changes. Any other charge takes the change of the nearest one that was repeated.", "The defect is neutral at every Fermi level, with no level found in the gap. No positive state was found to be stable in the gap (though the crossing (+1/0) lies only 0.20 eV inside the valence band). No negative state was found to be stable in the gap.", "Counting from the valence-band top, the study from r²SCAN's energies, in the same gap, has no level in the gap.", "At a charge of 0, it has 4 Zn at 2.56 Å, where Se had 4 Zn at 2.42 Å.", "At a charge of +2 it can rearrange, but the best such structure that was found misses being stable by 0.36 eV where it comes nearest: it has 1 S at 2.49 Å and 3 Zn at 2.63 to 2.67 Å, where Se had 4 Zn at 2.42 Å (of which 1 Zn is now 3.37 Å away), and lies 0.6 Å off the site, and one S atom has moved 0.8 Å towards the defect's site.", "The defect's own relaxation in HSE06 gained 0.04 eV at +4, 0.09 eV at +3, 0.01 eV at +2, 0.04 eV at +1, 0.00 eV at 0, 0.00 eV at −1 and 0.01 eV at −2.", "HSE06 often makes so wide a gap too narrow, by a few tenths of an eV or, in the widest, by over 2 eV, so levels may lie further from one edge or both than is given, and one just inside the true gap may be missed."], "on DD-RSH-CAM": ["Our DFT code then relaxed the perfect cell and eight of the defect's structures in DD-RSH-CAM, on the same lattice. The perfect cell's atoms hardly moved. The valence-band top and the gap of 3.71 eV are DD-RSH-CAM's by our DFT code for the crystal's own cell, whose atoms were relaxed likewise, but on a k-mesh and with its symmetry kept. That widened the gap by 0.01 eV. DD-RSH-CAM's share of exact exchange falls from 100% at short range to 18% at long range, which is the inverse of the crystal's electronic permittivity, and is half way between at 0.4 Å.", "At each structure's end our DFT code searched for a lower electronic state, with the net spin free. The atoms were held in that search, so it can miss a state that is lower only once they have moved. For the states that count it found none more than 0.03 eV lower.", "With r²SCAN, VASP also relaxed the states that are stable or nearly so in a larger supercell, of 96 atoms whose images lie 13.4 Å apart, and corrected them likewise. That changed their energies by −0.01 eV at 0. DD-RSH-CAM wasn't run in that cell, and its energies at those charges are given the same changes. Any other charge takes the change of the nearest one that was repeated.", "As the Fermi level rises through the gap, the defect's charge goes from +2 to 0. (+2/0) lies 0.15 eV above the valence-band top and 3.55 eV below the conduction-band bottom. It takes more than one electron at once, but there the charge +1 lies 0.04 eV higher, so near that a negative U isn't shown. No negative state was found to be stable in the gap (though the crossing (0/−2) lies only 0.37 eV inside the conduction band).", "Counting from the valence-band top, the study from r²SCAN's energies, in HSE06's gap of 3.0 eV, has no level in the gap.", "At a charge of 0, it has 4 Zn at 2.56 Å, where Se had 4 Zn at 2.42 Å. At a charge of +2, it has 1 S at 2.48 Å and 3 Zn at 2.64 to 2.68 Å, where Se had 4 Zn at 2.42 Å (of which 1 Zn is now 3.33 Å away), and lies 0.6 Å off the site, and one S atom has moved 0.8 Å towards the defect's site.", "At a charge of −2 it can rearrange, but the best such structure that was found misses being stable by 0.74 eV where it comes nearest: it has 4 Zn at 2.56 to 2.87 Å, where Se had 4 Zn at 2.42 Å, and lies 0.3 Å off the site, and 3 Zn atoms have moved 0.6 to 0.7 Å off their sites.", "The defect's own relaxation in DD-RSH-CAM gained 0.13 eV at +4, 0.16 eV at +3, 0.03 eV at +2, 0.06 eV at +1, 0.00 eV at 0, 0.01 eV at −1 and 0.05 eV at −2.", "The following capture's numbers are only for information, and aren't settled, since one of its two states isn't counted as stable. At a charge of +2 the defect can capture an electron from the conduction-band bottom, which frees 3.51 eV. The atoms then move, by 11.6 amu^½ Å in mass-weighted distance, and give 1.90 eV to phonons, so the emission peaks at 1.62 eV. Of that relaxation, 0.05 eV is the correction for the cell's size, mostly for the ions' polarisation beyond it. The motion and its forces are only those within the cell. By the forces that set off that motion, the phonons' mean energy is 23 meV, and so the Huang–Rhys factor is 82. That makes the band 0.49 eV wide at half its height in the cold, and 0.76 eV at 300 K. The two states' parabolas cross 0.34 eV up, which is the classical barrier to capture without light. Any error in DD-RSH-CAM's gap passes into these energies. This capture is at the level (+2/+1), 0.20 eV above the valence-band top and 3.51 eV below the conduction-band bottom. That isn't among the levels above, since the state at a charge of +1 misses being stable by 0.04 eV where it comes nearest. In that state, with one unpaired electron and 49% of the atoms' spin on one Te, it has 4 Zn at 2.60 to 2.71 Å, where Se had 4 Zn at 2.42 Å.", "That near the valence-band top, and at so high a charge, (+2/0) may not lie in the gap at all, given the error of the correction for the cell's size."]}, "run_times": ["HSE06 single point, with a search for lower states, in our DFT code (48 atoms): 111 s on 8 vCPUs (AMD EPYC).", "HSE06 relaxation, with a search for lower states, in our DFT code, 9 runs (48 atoms): 55 to 1,706 s each on 8 vCPUs (AMD EPYC, Intel Xeon).", "HSE06 band edges of the host in our DFT code (8 atoms): 5 s on 16 vCPUs (AMD EPYC).", "HSE06 relaxation of the host's own cell in our DFT code (8 atoms): 12 s on 8 vCPUs (AMD EPYC).", "HSE06 band edges of the host in our DFT code (8 atoms): 9 s on 8 vCPUs (AMD EPYC).", "DD-RSH-CAM single point, with a search for lower states, in our DFT code, 2 runs (48 atoms): 128 to 169 s each on 8 vCPUs (AMD EPYC).", "DD-RSH-CAM relaxation, with a search for lower states, in our DFT code, 10 runs (48 atoms): 63 to 2,143 s each on 8 vCPUs (AMD EPYC, Intel Xeon).", "DD-RSH-CAM band edges of the host in our DFT code (8 atoms): 8 s on 16 vCPUs (AMD EPYC).", "DD-RSH-CAM relaxation of the host's own cell in our DFT code (8 atoms): 11 s on 8 vCPUs (AMD EPYC).", "DD-RSH-CAM band edges of the host in our DFT code (8 atoms): 12 s on 8 vCPUs (AMD EPYC).", "HSE06 single point of a reference in our DFT code, 2 runs (3 atoms): 17 to 22 s each on 8 vCPUs (AMD EPYC).", "r²SCAN single point, with a search for lower states, in our DFT code, 2 runs (48 atoms): 29 to 48 s each on 8 vCPUs (AMD EPYC, Intel Xeon).", "r²SCAN single point of a reference in our DFT code, 2 runs (3 atoms): 3 to 20 s each on 8 vCPUs (AMD EPYC, Intel Xeon)."]}